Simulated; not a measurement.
{"formula": "Tl2CuHgI6", "space_group": "C2/m", "property": "band gap", "method": {"name": "HSE06, without phonons or spin–orbit coupling, but for the values that name the coupling", "program": "dft", "known_error": "In our tests on 44 magnetic insulators of 3d metals, HSE06 missed the measured gap, mostly an edge of absorption, by 0.7 eV on average, and was usually too wide."}, "notes": ["Whether the gap is direct is judged in the zone of the magnetic cell, which is twice as large as the crystal's primitive cell and folds its bands.", "That is with the moments along c, and is only an estimate, since a magnet's band edges may be other states in the two methods.", "The remaining notes are on the crystal's structure and ground state.", "r²SCAN binds monovalent Cu in halides too weakly against divalent Cu and the metal, by 0.3 to 0.5 eV for each Cu atom in our tests against measurement. So it makes the real CuCl, CuBr and CuI unstable, and halides with less Cu too stable.", "r²SCAN+rVV10 can choose the wrong magnetic order, or give one to a crystal that really has none."], "caution": "The crystal's structure or ground state is in some doubt; see the notes after the results.", "structure": {"cell": {"a": 12.594, "b": 7.729, "c": 8.847, "beta": 118.84}, "sites": [["Tl", "4i", 0.2928, 0, 0.8021], ["Cu", "2a", 0, 0, 0], ["Hg", "2d", 0, 0.5, 0.5], ["I", "4i", 0.2607, 0, 0.3701], ["I", "8j", 0.0564, 0.2385, 0.8384]], "relaxed_in": "r²SCAN+rVV10", "starting_structure": "a calculated one from the Alexandria database"}, "values": {"band_gap_eV": 1.1, "gap_type": "indirect", "least_direct_gap_eV": 1.23, "band_gap_with_spin_orbit_eV": 1.07, "sizes_of_the_largest_moments_within_atomic_spheres_μB": {"Cu": 0.37}}, "ground_state": {"method": "r²SCAN+rVV10", "program": "dft", "energy_above_hull_meV_per_atom": 57, "band_gap_eV": 0.4, "band_gap_with_spin_orbit_eV": 0.37, "magnetic_order": "antiferromagnetic"}, "notes_on_the_results": {"notes": ["The gap with spin–orbit coupling is HSE06's, less the 0.03 eV that the coupling takes from the gap in r²SCAN+rVV10 on this structure.", "The coupling changes the ground state's gap by at most a third, and on average narrows its direct gaps by under a third of the least one, so the bands are taken not to be inverted by it.", "The remaining notes are on the crystal's structure and ground state.", "The ground state's band edges weren't searched for again with spin–orbit coupling, so its gap with that may be too wide."]}, "run_times": {"this_property": ["HSE06 single point with band energies (20 atoms, 12 k-points, bands at 7 k-points, spin-polarised): 2.4 min on 32 vCPUs (Intel Xeon)."]}}